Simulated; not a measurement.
{"formula": "CsMnGa2(PO4)3·2H2O", "space_group": "C2/c", "property": "electric field gradients and quadrupole couplings", "method": {"name": "r²SCAN+U (U = 1.7 eV on Mn)", "program": "dft", "known_error": "In our tests on 74 crystals, none a known magnet or with a U, 83 quadrupole couplings lay typically 10% from the measured ones, but small ones can be far off, and in four salts with nearly degenerate d orbitals Fe's Mössbauer splittings were mostly 1.6 to 3 times too large."}, "notes": ["The gradients are for atoms at rest. Vzz is the tensor's principal value of largest size. A coupling is the size of eQVzz/h, for the isotope's tabulated quadrupole moment Q (Stone, IAEA, INDC(NDS)-0833, 2021). A site's number counts its element's sites in the structure's order.", "The gradients are those of the magnetic state, whose order, uneven filling of the orbitals or slight distortion can give a site a gradient or an asymmetry that the structure's symmetry forbids. Where it makes a site's atoms differ, the largest is given. An NQR line leaves out the hyperfine field of that order, which would split it.", "Our tests had no ²H. Where water or a CH₃, NH₃ or NH₄ group turns, a measured coupling is an average, and can be far smaller.", "The remaining notes are on the crystal's structure and ground state.", "In our tests on oxides of divalent Mn or Ni, the gap in r²SCAN with a U was mostly too narrow, by up to 1.8 eV.", "r²SCAN+U can choose the wrong magnetic order, or give one to a crystal that really has none."], "caution": "Some of these results are doubtful; see the notes after them.", "values": {"sites": {"Cs": {"Vzz_1e21_V_per_m2": 6.14, "asymmetry": 0.11, "isotope": "133Cs", "quadrupole_coupling_size_MHz": 0.509, "highest_NQR_line_MHz": 0.109}, "Mn": {"Vzz_1e21_V_per_m2": -4.04, "asymmetry": 0.25, "isotope": "55Mn", "quadrupole_coupling_size_MHz": 32.3, "highest_NQR_line_MHz": 9.57}, "Ga": {"Vzz_1e21_V_per_m2": -1.79, "asymmetry": 0.53, "Vzz_axis": "at 35° to its shortest bond (to O)", "isotope": "69Ga", "quadrupole_coupling_size_MHz": 7.41, "highest_NQR_line_MHz": 3.87}, "H1": {"Vzz_1e21_V_per_m2": 3.64, "asymmetry": 0.12, "isotope": "2H", "quadrupole_coupling_size_MHz": 0.252, "highest_NQR_line_MHz": 0.197}, "H2": {"Vzz_1e21_V_per_m2": 3.57, "asymmetry": 0.13, "isotope": "2H", "quadrupole_coupling_size_MHz": 0.247, "highest_NQR_line_MHz": 0.193}, "P1": {"Vzz_1e21_V_per_m2": -0.42, "asymmetry": 0.92}, "P2": {"Vzz_1e21_V_per_m2": -2.3, "asymmetry": 0.35}, "O1": {"Vzz_1e21_V_per_m2": 11.1, "asymmetry": 0.37, "isotope": "17O", "quadrupole_coupling_size_MHz": 6.86, "highest_NQR_line_MHz": 2.01}, "O2": {"Vzz_1e21_V_per_m2": 9.26, "asymmetry": 0.55, "isotope": "17O", "quadrupole_coupling_size_MHz": 5.73, "highest_NQR_line_MHz": 1.63}, "O3": {"Vzz_1e21_V_per_m2": 8.72, "asymmetry": 0.17, "isotope": "17O", "quadrupole_coupling_size_MHz": 5.4, "highest_NQR_line_MHz": 1.61}, "O4": {"Vzz_1e21_V_per_m2": -14.4, "asymmetry": 0.73, "isotope": "17O", "quadrupole_coupling_size_MHz": 8.92, "highest_NQR_line_MHz": 2.47}, "O5": {"Vzz_1e21_V_per_m2": 10.4, "asymmetry": 0.74, "isotope": "17O", "quadrupole_coupling_size_MHz": 6.44, "highest_NQR_line_MHz": 1.78}, "O6": {"Vzz_1e21_V_per_m2": 9.55, "asymmetry": 0.49, "isotope": "17O", "quadrupole_coupling_size_MHz": 5.91, "highest_NQR_line_MHz": 1.7}, "O7": {"Vzz_1e21_V_per_m2": 11.5, "asymmetry": 0.37, "isotope": "17O", "quadrupole_coupling_size_MHz": 7.1, "highest_NQR_line_MHz": 2.08}}}, "structure": {"cell": {"a": 13.51, "b": 10.38, "c": 8.91, "beta": 108.99}, "sites": [["Cs", "4e", 0, 0.1397, 0.25], ["Mn", "4e", 0, 0.7836, 0.25], ["Ga", "8f", 0.1705, 0.4256, 0.5756], ["H", "8f", 0.1654, 0.1212, 0.007], ["H", "8f", 0.1578, 0.2671, 0.0522], ["P", "4e", 0, 0.5047, 0.25], ["P", "8f", 0.2111, 0.1286, 0.6713], ["O", "8f", 0.0561, 0.4157, 0.3888], ["O", "8f", 0.0747, 0.4018, 0.7046], ["O", "8f", 0.0995, 0.1064, 0.6666], ["O", "8f", 0.1186, 0.1953, 0.9898], ["O", "8f", 0.208, 0.4118, 0.1664], ["O", "8f", 0.2295, 0.0477, 0.5376], ["O", "8f", 0.2369, 0.2721, 0.6575]], "relaxed_in": "r²SCAN+U (U = 1.7 eV on Mn)", "starting_structure": "a measured one from the Crystallography Open Database"}, "ground_state": {"method": "r²SCAN+U", "program": "dft", "energy_above_hull_meV_per_atom": 0, "magnetic_order": "ferromagnetic", "kind_of_order_is_decided_in_this_method": false}, "notes_on_the_results": {"notes": ["By Löwdin's projections, Ga's p orbital along the axis of Vzz holds 0.40 electrons, and the two across it 0.41 each on average. These counts move charge from anions to cations, so they compare only between sites with like neighbours, and to about 0.03 electron. In our tests an imbalance of under 0.2 electron followed the gradient poorly.", "Where the asymmetry is near 1, Vzz's sign and axis say little.", "The remaining notes are on the crystal's structure and ground state.", "The magnetic order is undecided, since the lowest states are too close to rank with confidence.", "The gap depends on the order: in r²SCAN+U and on the same k-points, another state, with opposed spins and no net moment, has a gap that is 0.06 eV wider."]}, "run_times": {"this_property": ["r²SCAN+U single point with electric field gradients (50 atoms, 72 k-points, spin-polarised): 67 s on 16 vCPUs (AMD EPYC).", "r²SCAN+U single point (50 atoms, 72 k-points, spin-polarised): 93 s on 16 vCPUs (AMD EPYC).", "Together these used 43 vCPU-minutes."]}}